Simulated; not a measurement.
{"series": "Ions by the loss of Cl from MF2Cl, in the gas", "what_changes": "the central atom, M", "about": "These values are gathered from the members' own records, and the series may have further members that aren't given here. A pair of members is compared in the methods that have both. The methods disagree on it if two put it in opposite orders, each by more than any stated margin, and it's otherwise too close to tell if one is within that margin. Signs are counted likewise. A percentage is null where the mean size is within the margin. Agreement between methods doesn't show that they're right.", "quantities": [{"quantity": "the threshold at 0 K of dissociative attachment, with the electron on what is lost, in eV", "methods_and_checks": ["A threshold is the least energy that an electron has to bring for the parts at rest, with no barrier or resonance calculated, and a negative one means that the step gives out energy. Single points in PySCF, in a triple-zeta basis with diffuse functions (quadruple zeta for CCSD(T)), on ωB97X-D3(BJ) structures, with a shared spin–orbit shift and, unless the value is vertical, zero-point energy. A member may never have been made. Each ion has the lowest form that any start reached. Other isomers weren't searched for, and may lie lower. Thresholds of attachment aren't checked against measurements."], "members": [{"member": "e⁻ + TiF2Cl → TiF2 + Cl⁻", "ωB97M-V": 1.17, "PBE0-D3(BJ)": 1.23, "r²SCAN-D4": 1.35, "B2GP-PLYP-D3(BJ)": 1.25, "CCSD(T)": 1.36}, {"member": "e⁻ + ZrF2Cl → ZrF2 + Cl⁻", "note": "The singlet of ZrF2 lies too close to its triplet to be sure of its spin.", "ωB97M-V": 1.81, "PBE0-D3(BJ)": 1.8, "r²SCAN-D4": 1.81, "B2GP-PLYP-D3(BJ)": 1.89, "CCSD(T)": 1.87}, {"member": "e⁻ + HfF2Cl → HfF2 + Cl⁻", "ωB97M-V": 1.41, "PBE0-D3(BJ)": 1.72, "r²SCAN-D4": 1.8, "B2GP-PLYP-D3(BJ)": 1.59, "CCSD(T)": 1.38}, {"member": "e⁻ + NbF2Cl → NbF2 + Cl⁻", "ωB97M-V": 0.84, "PBE0-D3(BJ)": 0.85, "r²SCAN-D4": 0.86, "B2GP-PLYP-D3(BJ)": 0.87, "CCSD(T)": 0.81}, {"member": "e⁻ + MoF2Cl → MoF2 + Cl⁻", "ωB97M-V": 0.58, "PBE0-D3(BJ)": 0.63, "r²SCAN-D4": 0.64, "B2GP-PLYP-D3(BJ)": 0.65, "CCSD(T)": 0.59}, {"member": "e⁻ + WF2Cl → WF2 + Cl⁻", "note": "The methods disagree on the spin of WF2: the singlet is lower in r²SCAN-D4, by up to 0.13 eV. The relaxed WF2 is taken as the triplet in every method. The methods disagree on the spin of WF2: the quintet is lower in r²SCAN-D4, by up to 0.09 eV. The relaxed WF2 is taken as the triplet in every method.", "ωB97M-V": 0.23, "PBE0-D3(BJ)": 0.7, "r²SCAN-D4": 0.88, "B2GP-PLYP-D3(BJ)": 0.42, "CCSD(T)": 0.36}, {"member": "e⁻ + RuF2Cl → RuF2 + Cl⁻", "ωB97M-V": -1.16, "PBE0-D3(BJ)": -1.0, "r²SCAN-D4": -0.81, "B2GP-PLYP-D3(BJ)": -1.13, "CCSD(T)": -1.18}, {"member": "e⁻ + CoF2Cl → CoF2 + Cl⁻", "ωB97M-V": -1.72, "PBE0-D3(BJ)": -1.45, "r²SCAN-D4": -0.85, "B2GP-PLYP-D3(BJ)": -1.8, "CCSD(T)": -1.52}, {"member": "e⁻ + RhF2Cl → RhF2 + Cl⁻", "ωB97M-V": -1.74, "PBE0-D3(BJ)": -1.43, "r²SCAN-D4": -1.01, "B2GP-PLYP-D3(BJ)": -1.53, "CCSD(T)": -1.54}, {"member": "e⁻ + IrF2Cl → IrF2 + Cl⁻", "ωB97M-V": -1.19, "PBE0-D3(BJ)": -0.91, "r²SCAN-D4": -0.53, "B2GP-PLYP-D3(BJ)": -1.0, "CCSD(T)": -1.03}, {"member": "e⁻ + BF2Cl → BF2 + Cl⁻", "ωB97M-V": 1.73, "PBE0-D3(BJ)": 1.64, "r²SCAN-D4": 1.55, "B2GP-PLYP-D3(BJ)": 1.63, "CCSD(T)": 1.69}, {"member": "e⁻ + AlF2Cl → AlF2 + Cl⁻", "ωB97M-V": 1.46, "PBE0-D3(BJ)": 1.32, "r²SCAN-D4": 1.33, "B2GP-PLYP-D3(BJ)": 1.4, "CCSD(T)": 1.47}, {"member": "e⁻ + GaF2Cl → GaF2 + Cl⁻", "ωB97M-V": 0.51, "PBE0-D3(BJ)": 0.53, "r²SCAN-D4": 0.49, "B2GP-PLYP-D3(BJ)": 0.58, "CCSD(T)": 0.65}, {"member": "e⁻ + InF2Cl → InF2 + Cl⁻", "ωB97M-V": 0.03, "PBE0-D3(BJ)": 0.0, "r²SCAN-D4": -0.04, "B2GP-PLYP-D3(BJ)": 0.03, "CCSD(T)": 0.1}, {"member": "e⁻ + CF2Cl → CF2 + Cl⁻", "ωB97M-V": -1.57, "PBE0-D3(BJ)": -1.13, "r²SCAN-D4": -1.11, "B2GP-PLYP-D3(BJ)": -1.41, "CCSD(T)": -1.55}, {"member": "e⁻ + SiF2Cl → SiF2 + Cl⁻", "ωB97M-V": -1.12, "PBE0-D3(BJ)": -0.72, "r²SCAN-D4": -0.58, "B2GP-PLYP-D3(BJ)": -0.88, "CCSD(T)": -0.94}, {"member": "e⁻ + GeF2Cl → GeF2 + Cl⁻", "ωB97M-V": -2.03, "PBE0-D3(BJ)": -1.78, "r²SCAN-D4": -1.71, "B2GP-PLYP-D3(BJ)": -1.91, "CCSD(T)": -1.96}, {"member": "e⁻ + SnF2Cl → SnF2 + Cl⁻", "ωB97M-V": -2.03, "PBE0-D3(BJ)": -1.87, "r²SCAN-D4": -1.8, "B2GP-PLYP-D3(BJ)": -2.05, "CCSD(T)": -2.03}, {"member": "e⁻ + NF2Cl → NF2 + Cl⁻", "ωB97M-V": -2.09, "PBE0-D3(BJ)": -2.11, "r²SCAN-D4": -2.13, "B2GP-PLYP-D3(BJ)": -2.19, "CCSD(T)": -2.05}, {"member": "e⁻ + PF2Cl → PF2 + Cl⁻", "ωB97M-V": 0.16, "PBE0-D3(BJ)": 0.13, "r²SCAN-D4": 0.11, "B2GP-PLYP-D3(BJ)": 0.07, "CCSD(T)": 0.14}, {"member": "e⁻ + AsF2Cl → AsF2 + Cl⁻", "ωB97M-V": -0.11, "PBE0-D3(BJ)": -0.05, "r²SCAN-D4": -0.04, "B2GP-PLYP-D3(BJ)": -0.1, "CCSD(T)": -0.06}, {"member": "e⁻ + SbF2Cl → SbF2 + Cl⁻", "ωB97M-V": 0.01, "PBE0-D3(BJ)": 0.09, "r²SCAN-D4": 0.09, "B2GP-PLYP-D3(BJ)": 0.06, "CCSD(T)": 0.1}, {"member": "e⁻ + SF2Cl → SF2 + Cl⁻", "ωB97M-V": -2.52, "PBE0-D3(BJ)": -2.17, "r²SCAN-D4": -1.99, "B2GP-PLYP-D3(BJ)": -2.46, "CCSD(T)": -2.57}], "agreement": {"margin": 0.05, "all methods": {"on_each_member's_sign": {"agree": 20, "disagree": 0, "too_close_to_tell": 3}, "on_each_pair's_order": {"agree": 230, "disagree": 9, "too_close_to_tell": 14}}, "PBE0-D3(BJ) against ωB97M-V": {"on_each_member's_sign": {"agree": 20, "disagree": 0, "too_close_to_tell": 3}, "on_each_pair's_order": {"agree": 242, "disagree": 3, "too_close_to_tell": 8}, "mean_difference": 0.146, "mean_absolute_difference_as_percent_of_the_mean_size": 14.7, "mean_absolute_difference_in_changes_between_members_as_percent_of_their_mean_size": 12.9}, "r²SCAN-D4 against ωB97M-V": {"on_each_member's_sign": {"agree": 20, "disagree": 0, "too_close_to_tell": 3}, "on_each_pair's_order": {"agree": 234, "disagree": 6, "too_close_to_tell": 13}, "mean_difference": 0.246, "mean_absolute_difference_as_percent_of_the_mean_size": 24.4, "mean_absolute_difference_in_changes_between_members_as_percent_of_their_mean_size": 22.0}, "B2GP-PLYP-D3(BJ) against ωB97M-V": {"on_each_member's_sign": {"agree": 21, "disagree": 0, "too_close_to_tell": 2}, "on_each_pair's_order": {"agree": 244, "disagree": 0, "too_close_to_tell": 9}, "mean_difference": 0.0574, "mean_absolute_difference_as_percent_of_the_mean_size": 8.2, "mean_absolute_difference_in_changes_between_members_as_percent_of_their_mean_size": 7.5}, "CCSD(T) against ωB97M-V": {"on_each_member's_sign": {"agree": 21, "disagree": 0, "too_close_to_tell": 2}, "on_each_pair's_order": {"agree": 240, "disagree": 1, "too_close_to_tell": 12}, "mean_difference": 0.0622, "mean_absolute_difference_as_percent_of_the_mean_size": 6.6, "mean_absolute_difference_in_changes_between_members_as_percent_of_their_mean_size": 6.0}}}, {"quantity": "the threshold at 0 K of dissociative ionisation, in eV", "methods_and_checks": ["A threshold is the least energy that an electron has to bring for the parts at rest, with no barrier or resonance calculated, and a negative one means that the step gives out energy. Single points in PySCF, in a triple-zeta basis with diffuse functions (quadruple zeta for CCSD(T)), on ωB97X-D3(BJ) structures, with a shared spin–orbit shift and, unless the value is vertical, zero-point energy. A member may never have been made. Each ion has the lowest form that any start reached. Other isomers weren't searched for, and may lie lower. The check that follows covers only the members that are marked as within it. On 16 measured thresholds of dissociative ionisation (of halomethanes, three hydrides and three carbonyls), ωB97M-V is off by a mean of 0.25 eV (2.1%), which passes the limit of 3% that was set beforehand, as do its trends."], "members": [{"member": "e⁻ + TiF2Cl → TiF2⁺ + Cl + 2 e⁻", "ωB97M-V": 12.6, "PBE0-D3(BJ)": 12.65, "r²SCAN-D4": 12.79, "B2GP-PLYP-D3(BJ)": 12.65, "CCSD(T)": 12.76}, {"member": "e⁻ + HfF2Cl → HfF2⁺ + Cl + 2 e⁻", "ωB97M-V": 12.77, "PBE0-D3(BJ)": 12.76, "r²SCAN-D4": 12.85, "B2GP-PLYP-D3(BJ)": 12.78, "CCSD(T)": 12.77}, {"member": "e⁻ + NbF2Cl → NbF2⁺ + Cl + 2 e⁻", "ωB97M-V": 12.35, "PBE0-D3(BJ)": 12.48, "r²SCAN-D4": 12.72, "B2GP-PLYP-D3(BJ)": 12.46, "CCSD(T)": 12.5}, {"member": "e⁻ + MoF2Cl → MoF2⁺ + Cl + 2 e⁻", "ωB97M-V": 12.84, "PBE0-D3(BJ)": 12.93, "r²SCAN-D4": 13.1, "B2GP-PLYP-D3(BJ)": 12.91, "CCSD(T)": 12.96}, {"member": "e⁻ + WF2Cl → WF2⁺ + Cl + 2 e⁻", "ωB97M-V": 12.57, "PBE0-D3(BJ)": 12.58, "r²SCAN-D4": 12.57, "B2GP-PLYP-D3(BJ)": 12.5, "CCSD(T)": 12.43}, {"member": "e⁻ + RuF2Cl → RuF2⁺ + Cl + 2 e⁻", "ωB97M-V": 12.72, "PBE0-D3(BJ)": 12.83, "r²SCAN-D4": 12.97, "B2GP-PLYP-D3(BJ)": 12.78, "CCSD(T)": 12.84}, {"member": "e⁻ + CoF2Cl → CoF2⁺ + Cl + 2 e⁻", "ωB97M-V": 13.12, "PBE0-D3(BJ)": 13.09, "r²SCAN-D4": 13.25, "B2GP-PLYP-D3(BJ)": 13.04, "CCSD(T)": 13.17}, {"member": "e⁻ + RhF2Cl → RhF2⁺ + Cl + 2 e⁻", "ωB97M-V": 12.63, "PBE0-D3(BJ)": 12.78, "r²SCAN-D4": 13.06, "B2GP-PLYP-D3(BJ)": 12.74, "CCSD(T)": 12.8}, {"member": "e⁻ + IrF2Cl → IrF2⁺ + Cl + 2 e⁻", "ωB97M-V": 13.1, "PBE0-D3(BJ)": 13.06, "r²SCAN-D4": 13.15, "B2GP-PLYP-D3(BJ)": 13.07, "CCSD(T)": 13.02}, {"member": "e⁻ + AlF2Cl → AlF2⁺ + Cl + 2 e⁻", "ωB97M-V": 13.62, "PBE0-D3(BJ)": 13.64, "r²SCAN-D4": 13.7, "B2GP-PLYP-D3(BJ)": 13.58, "CCSD(T)": 13.63}, {"member": "e⁻ + GaF2Cl → GaF2⁺ + Cl + 2 e⁻", "ωB97M-V": 13.35, "PBE0-D3(BJ)": 13.35, "r²SCAN-D4": 13.45, "B2GP-PLYP-D3(BJ)": 13.32, "CCSD(T)": 13.4}, {"member": "e⁻ + InF2Cl → InF2⁺ + Cl + 2 e⁻", "ωB97M-V": 12.61, "PBE0-D3(BJ)": 12.56, "r²SCAN-D4": 12.62, "B2GP-PLYP-D3(BJ)": 12.59, "CCSD(T)": 12.63}, {"member": "e⁻ + CF2Cl → CF2⁺ + Cl + 2 e⁻", "ωB97M-V": 13.41, "PBE0-D3(BJ)": 13.52, "r²SCAN-D4": 13.48, "B2GP-PLYP-D3(BJ)": 13.34, "CCSD(T)": 13.39}, {"member": "e⁻ + SiF2Cl → SiF2⁺ + Cl + 2 e⁻", "ωB97M-V": 13.26, "PBE0-D3(BJ)": 13.41, "r²SCAN-D4": 13.43, "B2GP-PLYP-D3(BJ)": 13.27, "CCSD(T)": 13.35}, {"member": "e⁻ + GeF2Cl → GeF2⁺ + Cl + 2 e⁻", "ωB97M-V": 13.09, "PBE0-D3(BJ)": 13.16, "r²SCAN-D4": 13.23, "B2GP-PLYP-D3(BJ)": 13.1, "CCSD(T)": 13.16}, {"member": "e⁻ + SnF2Cl → SnF2⁺ + Cl + 2 e⁻", "ωB97M-V": 12.61, "PBE0-D3(BJ)": 12.6, "r²SCAN-D4": 12.66, "B2GP-PLYP-D3(BJ)": 12.59, "CCSD(T)": 12.65}, {"member": "e⁻ + NF2Cl → NF2⁺ + Cl + 2 e⁻", "ωB97M-V": 13.03, "PBE0-D3(BJ)": 13.12, "r²SCAN-D4": 13.15, "B2GP-PLYP-D3(BJ)": 13.01, "CCSD(T)": 13.04}, {"member": "e⁻ + PF2Cl → PF2⁺ + Cl + 2 e⁻", "ωB97M-V": 12.48, "PBE0-D3(BJ)": 12.67, "r²SCAN-D4": 12.71, "B2GP-PLYP-D3(BJ)": 12.45, "CCSD(T)": 12.48}, {"member": "e⁻ + AsF2Cl → AsF2⁺ + Cl + 2 e⁻", "ωB97M-V": 12.49, "PBE0-D3(BJ)": 12.63, "r²SCAN-D4": 12.68, "B2GP-PLYP-D3(BJ)": 12.46, "CCSD(T)": 12.48}, {"member": "e⁻ + SbF2Cl → SbF2⁺ + Cl + 2 e⁻", "ωB97M-V": 12.26, "PBE0-D3(BJ)": 12.31, "r²SCAN-D4": 12.37, "B2GP-PLYP-D3(BJ)": 12.19, "CCSD(T)": 12.21}, {"member": "e⁻ + SF2Cl → SF2⁺ + Cl + 2 e⁻", "ωB97M-V": 11.05, "PBE0-D3(BJ)": 11.23, "r²SCAN-D4": 11.36, "B2GP-PLYP-D3(BJ)": 10.98, "CCSD(T)": 10.98}], "agreement": {"margin": 0.05, "all methods": {"on_each_member's_sign": {"agree": 21, "disagree": 0}, "on_each_pair's_order": {"agree": 171, "disagree": 12, "too_close_to_tell": 27}}, "PBE0-D3(BJ) against ωB97M-V": {"on_each_member's_sign": {"agree": 21, "disagree": 0}, "on_each_pair's_order": {"agree": 182, "disagree": 6, "too_close_to_tell": 22}, "mean_difference": 0.0667, "mean_absolute_difference_as_percent_of_the_mean_size": 0.6, "mean_absolute_difference_in_changes_between_members_as_percent_of_their_mean_size": 15.5}, "r²SCAN-D4 against ωB97M-V": {"on_each_member's_sign": {"agree": 21, "disagree": 0}, "on_each_pair's_order": {"agree": 176, "disagree": 9, "too_close_to_tell": 25}, "mean_difference": 0.159, "mean_absolute_difference_as_percent_of_the_mean_size": 1.2, "mean_absolute_difference_in_changes_between_members_as_percent_of_their_mean_size": 23.0}, "B2GP-PLYP-D3(BJ) against ωB97M-V": {"on_each_member's_sign": {"agree": 21, "disagree": 0}, "on_each_pair's_order": {"agree": 186, "disagree": 0, "too_close_to_tell": 24}, "mean_difference": -0.00714, "mean_absolute_difference_as_percent_of_the_mean_size": 0.4, "mean_absolute_difference_in_changes_between_members_as_percent_of_their_mean_size": 11.4}, "CCSD(T) against ωB97M-V": {"on_each_member's_sign": {"agree": 21, "disagree": 0}, "on_each_pair's_order": {"agree": 184, "disagree": 1, "too_close_to_tell": 25}, "mean_difference": 0.0329, "mean_absolute_difference_as_percent_of_the_mean_size": 0.5, "mean_absolute_difference_in_changes_between_members_as_percent_of_their_mean_size": 16.9}}}, {"quantity": "the threshold at 0 K of dissociative attachment, with the electron on what remains, in eV", "methods_and_checks": ["A threshold is the least energy that an electron has to bring for the parts at rest, with no barrier or resonance calculated, and a negative one means that the step gives out energy. Single points in PySCF, in a triple-zeta basis with diffuse functions (quadruple zeta for CCSD(T)), on ωB97X-D3(BJ) structures, with a shared spin–orbit shift and, unless the value is vertical, zero-point energy. A member may never have been made. Each ion has the lowest form that any start reached. Other isomers weren't searched for, and may lie lower. Thresholds of attachment aren't checked against measurements."], "members": [{"member": "e⁻ + TiF2Cl → TiF2⁻ + Cl", "ωB97M-V": 3.68, "PBE0-D3(BJ)": 3.91, "r²SCAN-D4": 4.09, "B2GP-PLYP-D3(BJ)": 3.78, "CCSD(T)": 3.78}, {"member": "e⁻ + HfF2Cl → HfF2⁻ + Cl", "ωB97M-V": 4.2, "PBE0-D3(BJ)": 4.32, "r²SCAN-D4": 4.52, "B2GP-PLYP-D3(BJ)": 4.27, "CCSD(T)": 4.14}, {"member": "e⁻ + NbF2Cl → NbF2⁻ + Cl", "ωB97M-V": 3.32, "PBE0-D3(BJ)": 3.55, "r²SCAN-D4": 3.73, "B2GP-PLYP-D3(BJ)": 3.37, "CCSD(T)": 3.23}, {"member": "e⁻ + MoF2Cl → MoF2⁻ + Cl", "note": "The quartet of MoF2⁻ lies too close to its sextet to be sure of its spin.", "ωB97M-V": 2.88, "PBE0-D3(BJ)": 2.76, "r²SCAN-D4": 2.88, "B2GP-PLYP-D3(BJ)": 2.8, "CCSD(T)": 2.69}, {"member": "e⁻ + WF2Cl → WF2⁻ + Cl", "note": "The methods disagree on the spin of WF2⁻: the doublet is lower in r²SCAN-D4, by up to 0.04 eV. The relaxed WF2⁻ is taken as the quartet in every method.", "ωB97M-V": 2.87, "PBE0-D3(BJ)": 3.16, "r²SCAN-D4": 3.38, "B2GP-PLYP-D3(BJ)": 2.97, "CCSD(T)": 2.82}, {"member": "e⁻ + RuF2Cl → RuF2⁻ + Cl", "ωB97M-V": 0.41, "PBE0-D3(BJ)": 0.7, "r²SCAN-D4": 0.88, "B2GP-PLYP-D3(BJ)": 0.38, "CCSD(T)": 0.34}, {"member": "e⁻ + CoF2Cl → CoF2⁻ + Cl", "note": "In the reference determinant of CCSD(T), CoF2⁻ is a mixture of spins (⟨S²⟩ is 2.35, against 2.00 for a pure triplet), which makes CCSD(T) and B2GP-PLYP-D3(BJ) less sure.", "ωB97M-V": -0.08, "PBE0-D3(BJ)": 0.24, "r²SCAN-D4": 0.62, "B2GP-PLYP-D3(BJ)": 0.04, "CCSD(T)": 0.12}, {"member": "e⁻ + RhF2Cl → RhF2⁻ + Cl", "ωB97M-V": -0.66, "PBE0-D3(BJ)": -0.33, "r²SCAN-D4": 0.0, "B2GP-PLYP-D3(BJ)": -0.66, "CCSD(T)": -0.69}, {"member": "e⁻ + IrF2Cl → IrF2⁻ + Cl", "ωB97M-V": -0.1, "PBE0-D3(BJ)": 0.06, "r²SCAN-D4": 0.24, "B2GP-PLYP-D3(BJ)": -0.22, "CCSD(T)": -0.29}, {"member": "e⁻ + AlF2Cl → AlF2⁻ + Cl", "ωB97M-V": 2.97, "PBE0-D3(BJ)": 2.95, "r²SCAN-D4": 3.13, "B2GP-PLYP-D3(BJ)": 3.03, "CCSD(T)": 3.0}, {"member": "e⁻ + GaF2Cl → GaF2⁻ + Cl", "ωB97M-V": 1.16, "PBE0-D3(BJ)": 1.26, "r²SCAN-D4": 1.3, "B2GP-PLYP-D3(BJ)": 1.25, "CCSD(T)": 1.27}, {"member": "e⁻ + InF2Cl → InF2⁻ + Cl", "ωB97M-V": 0.45, "PBE0-D3(BJ)": 0.46, "r²SCAN-D4": 0.5, "B2GP-PLYP-D3(BJ)": 0.33, "CCSD(T)": 0.4}, {"member": "e⁻ + CF2Cl → CF2⁻ + Cl", "ωB97M-V": 1.86, "PBE0-D3(BJ)": 2.07, "r²SCAN-D4": 2.03, "B2GP-PLYP-D3(BJ)": 1.85, "CCSD(T)": 1.84}, {"member": "e⁻ + SiF2Cl → SiF2⁻ + Cl", "ωB97M-V": 2.27, "PBE0-D3(BJ)": 2.35, "r²SCAN-D4": 2.49, "B2GP-PLYP-D3(BJ)": 2.36, "CCSD(T)": 2.33}, {"member": "e⁻ + GeF2Cl → GeF2⁻ + Cl", "ωB97M-V": 0.85, "PBE0-D3(BJ)": 0.91, "r²SCAN-D4": 0.99, "B2GP-PLYP-D3(BJ)": 0.87, "CCSD(T)": 0.86}, {"member": "e⁻ + SnF2Cl → SnF2⁻ + Cl", "ωB97M-V": 0.5, "PBE0-D3(BJ)": 0.53, "r²SCAN-D4": 0.62, "B2GP-PLYP-D3(BJ)": 0.41, "CCSD(T)": 0.44}, {"member": "e⁻ + NF2Cl → NF2⁻ + Cl", "ωB97M-V": 0.41, "PBE0-D3(BJ)": 0.59, "r²SCAN-D4": 0.63, "B2GP-PLYP-D3(BJ)": 0.29, "CCSD(T)": 0.39}, {"member": "e⁻ + PF2Cl → PF2⁻ + Cl", "ωB97M-V": 2.98, "PBE0-D3(BJ)": 3.02, "r²SCAN-D4": 3.1, "B2GP-PLYP-D3(BJ)": 2.93, "CCSD(T)": 2.92}, {"member": "e⁻ + AsF2Cl → AsF2⁻ + Cl", "ωB97M-V": 2.32, "PBE0-D3(BJ)": 2.4, "r²SCAN-D4": 2.5, "B2GP-PLYP-D3(BJ)": 2.33, "CCSD(T)": 2.32}, {"member": "e⁻ + SbF2Cl → SbF2⁻ + Cl", "ωB97M-V": 2.19, "PBE0-D3(BJ)": 2.27, "r²SCAN-D4": 2.39, "B2GP-PLYP-D3(BJ)": 2.23, "CCSD(T)": 2.22}, {"member": "e⁻ + SF2Cl → SF2⁻ + Cl", "ωB97M-V": -0.37, "PBE0-D3(BJ)": -0.23, "r²SCAN-D4": -0.12, "B2GP-PLYP-D3(BJ)": -0.54, "CCSD(T)": -0.51}], "agreement": {"margin": 0.05, "all methods": {"on_each_member's_sign": {"agree": 18, "disagree": 2, "too_close_to_tell": 1}, "on_each_pair's_order": {"agree": 194, "disagree": 8, "too_close_to_tell": 8}}, "PBE0-D3(BJ) against ωB97M-V": {"on_each_member's_sign": {"agree": 19, "disagree": 2}, "on_each_pair's_order": {"agree": 198, "disagree": 4, "too_close_to_tell": 8}, "mean_difference": 0.135, "mean_absolute_difference_as_percent_of_the_mean_size": 8.5, "mean_absolute_difference_in_changes_between_members_as_percent_of_their_mean_size": 8.1}, "r²SCAN-D4 against ωB97M-V": {"on_each_member's_sign": {"agree": 18, "disagree": 2, "too_close_to_tell": 1}, "on_each_pair's_order": {"agree": 194, "disagree": 5, "too_close_to_tell": 11}, "mean_difference": 0.276, "mean_absolute_difference_as_percent_of_the_mean_size": 15.8, "mean_absolute_difference_in_changes_between_members_as_percent_of_their_mean_size": 12.4}, "B2GP-PLYP-D3(BJ) against ωB97M-V": {"on_each_member's_sign": {"agree": 20, "disagree": 0, "too_close_to_tell": 1}, "on_each_pair's_order": {"agree": 200, "disagree": 0, "too_close_to_tell": 10}, "mean_difference": -0.0019, "mean_absolute_difference_as_percent_of_the_mean_size": 4.2, "mean_absolute_difference_in_changes_between_members_as_percent_of_their_mean_size": 5.9}, "CCSD(T) against ωB97M-V": {"on_each_member's_sign": {"agree": 20, "disagree": 1}, "on_each_pair's_order": {"agree": 201, "disagree": 0, "too_close_to_tell": 9}, "mean_difference": -0.0233, "mean_absolute_difference_as_percent_of_the_mean_size": 4.3, "mean_absolute_difference_in_changes_between_members_as_percent_of_their_mean_size": 6.2}}}]}